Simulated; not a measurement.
{"formula": "SrZn2P2", "space_group": "P-3m1", "property": "orbital make-up of the electronic states", "method": {"name": "r²SCAN, with Löwdin's projections of the states", "program": "our DFT code", "known_error": "In our tests on 61 crystals, our DFT code and VASP agreed within 0.05 eV on a centre and 1 point on a share nine times in ten, but another choice of orbitals often changes a share by 10 to 60% of itself, and typically moves a centre by 0.1 eV, or by 0.3 for an early metal's d and 0.7 for a metal's p."}, "notes": ["Our DFT code projects the states on free atoms' orbitals, made orthogonal by Löwdin's method, and our own script averages over energy, so counts and shares are approximate.", "A shell's centre is the mean energy of the middle 80% of its filled states, over all its element's atoms, and its marks are the means around their 10% and 90% points. Its count includes its share of the bonds, so a formally empty shell has one too.", "In our tests against measurement (in arXiv:1505.05245 and arXiv:2007.11150), r²SCAN put the d states of Zn and Cd 1.6 to 3.2 eV too high.", "Energies are from the valence-band top, and states are counted down to −17 eV. A shell may have gaps between its marks, so its centre is a mean and needn't be a level. Weight in a distant band can pull a mark far out, and the centre too.", "The shares of the highest filled and the lowest empty state are means over any states that are degenerate with them. Those within 0.3 eV can differ, since a flatter band nearby can outweigh that state.", "The rest of the states lies in shells that aren't named, such as most elements' outer s, or in no orbital, as between the atoms. Most metals' empty p shells aren't projected on, so their neighbours' counts and shares take in part of that weight.", "The empty d shell of Sr is projected on for the shares, and not for the counts.", "The d shell of Sr is wide enough to take in part of the neighbours' states, so its weight in the filled states can be too high."], "structure": {"cell": {"a": 4.08, "c": 7.101}, "sites": [["Sr", "1a", 0, 0, 0], ["Zn", "2d", "1/3", "2/3", 0.3708], ["P", "2d", "1/3", "2/3", 0.7243]], "relaxed_in": "r²SCAN", "starting_structure": "a calculated one from the Materials Project"}, "values": {"filled_shells": {"Zn 3d": {"electrons_per_atom": 10.0, "centre_eV": -7.25, "lower_mark_eV": -7.5, "upper_mark_eV": -6.8}, "P 3p": {"electrons_per_atom": 4.8, "centre_eV": -2.68, "lower_mark_eV": -5.6, "upper_mark_eV": -1.0}}, "shares_within_0.3_eV_of_the_valence_band_top_percent": {"P 3p": 88, "Zn 3d": 5, "Sr 4d": 4, "the rest": 3}, "shares_within_0.3_eV_of_the_conduction_band_bottom_percent": {"Sr 4d": 50, "P 3p": 14, "Zn 3d": 2, "the rest": 34}, "shares_of_the_highest_filled_state_percent": {"P 3p": 92, "Zn 3d": 5, "the rest": 3}, "shares_of_the_lowest_empty_state_percent": {"Sr 4d": 49, "P 3p": 14, "Zn 3d": 2, "the rest": 35}}, "ground_state": {"method": "r²SCAN", "program": "our DFT code", "energy_above_hull_meV_per_atom": 0, "magnetic_order": "none"}, "notes_on_the_results": {"notes": ["The remaining notes are on the crystal's structure and ground state.", "At its size, the gap in r²SCAN is typically 20 to 40% too narrow, by our tests, and can be under half the real one."]}, "run_times": {"this_property": ["Our DFT code, r²SCAN single point with density of states, 2 runs (5 atoms, 196 k-points, 2,048-point k-mesh for the density of states): 9 to 18 s each on 4 vCPUs (AMD EPYC).", "Of these, the runs added for the analysis of the shells used 36 vCPU-seconds.", "Of these, the runs added for the analysis of the band edges used 72 vCPU-seconds."]}}